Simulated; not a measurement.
{"formula": "La3SbTe2", "space_group": "P-3m1", "property": "Mössbauer parameters", "of": {"nucleus": "121Sb"}, "method": {"name": "r²SCAN+rVV10", "program": "dft", "known_error": "In our tests its isomer shifts missed 16 measured ones by 0.5 mm/s on average, and its quadrupole couplings missed 83 measured ones of various elements, three of them Sb's, by 10% in the median."}, "notes": ["The parameters are for atoms at rest. Velocities are for the γ ray of 37.13 keV. The coupling is eQVzz, for the ground level's tabulated quadrupole moment Q of −543 mb (Stone, IAEA, INDC(NDS)-0833, 2021).", "The isomer shift is against InSb, from the density at the nucleus by a straight line that is fitted to the measured shifts of 16 sites. In our tests that line put InSb itself at +0.47 mm/s, and not at zero. How well it ranks similar crystals hasn't been tested.", "Spin–orbit coupling is left out, which can move the gradients at and beside Sb and Te. In our tests it moved some heavy elements' by next to nothing, and Bi's in Bi₂Se₃ by over half."], "caution": "The crystal's structure or ground state is in some doubt; see the notes after the results.", "values": {"sites": {"Sb": {"isomer_shift_mm_per_s": 1.21, "quadrupole_coupling_mm_per_s": -0.69, "Vzz_1e21_V_per_m2": 1.58, "asymmetry": 0, "Vzz_axis": "along c"}}}, "structure": {"cell": {"a": 4.585, "c": 11.237}, "sites": [["La", "1a", 0, 0, 0], ["La", "2d", "1/3", "2/3", 0.3378], ["Sb", "1b", 0, 0, 0.5], ["Te", "2d", "1/3", "2/3", 0.8334]], "relaxed_in": "r²SCAN+rVV10", "starting_structure": "a calculated one from the Open Quantum Materials Database"}, "ground_state": {"method": "r²SCAN+rVV10", "program": "dft", "energy_above_hull_meV_per_atom": 7, "magnetic_order": "none"}, "notes_on_the_results": {"notes": ["By Löwdin's projections, Sb's valence shell holds 1.52 s and 3.89 p electrons, of which the p orbital along the axis of Vzz holds 1.30 electrons, and the two across it 1.29 each on average. These counts move charge from anions to cations, so they compare only between sites with like neighbours, and to about 0.03 electron. In our tests an imbalance of under 0.2 electron followed the gradient poorly. In a few test crystals an s electron was worth about −19 mm/s of shift, and a p electron +1.", "The remaining notes are on the crystal's structure and ground state.", "The crystal lies 7 meV per atom above another structure of this formula, one from Alexandria in space group Immm."]}, "run_times": {"this_property": ["r²SCAN+rVV10 single point with electric field gradients, 2 runs (6 atoms): 5 s (1,125 k-points) and 9 s (1,944 k-points) on 16 vCPUs (AMD EPYC).", "r²SCAN+rVV10 single point (6 atoms, 605 k-points): 20 s on 4 vCPUs (AMD EPYC).", "Together these used 5.1 vCPU-minutes."]}}